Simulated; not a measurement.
{"series": "Ions by the loss of X from ZrHX, in the gas", "what_changes": "the ligand X", "about": "These values are gathered from the members' own records, and the series may have further members that aren't given here. A pair of members is compared in the methods that have both. The methods disagree on it if two put it in opposite orders, each by more than any stated margin, and it's otherwise too close to tell if one is within that margin. Signs are counted likewise. A percentage is null where the mean size is within the margin. Agreement between methods doesn't show that they're right.", "quantities": [{"quantity": "the threshold at 0 K of dissociative attachment, with the electron on what is lost, in eV", "methods_and_checks": ["A threshold is the least energy that an electron has to bring for the parts at rest, with no barrier or resonance calculated, and a negative one means that the step gives out energy. Single points in PySCF, in a triple-zeta basis with diffuse functions (quadruple zeta for CCSD(T)), on ωB97X-D3(BJ) structures, with a shared spin–orbit shift and, unless the value is vertical, zero-point energy. A member may never have been made. Each ion has the lowest form that any start reached. Other isomers weren't searched for, and may lie lower. Thresholds of attachment aren't checked against measurements."], "members": [{"member": "e⁻ + ZrCpH → ZrH + Cp⁻ (X = Cp)", "note": "The doublet of ZrH lies too close to its quartet to be sure of its spin.", "ωB97M-V": 2.95, "PBE0-D3(BJ)": 2.89, "r²SCAN-D4": 2.77, "B2GP-PLYP-D3(BJ)": 3.12, "CCSD(T)": 3.14}, {"member": "e⁻ + ZrH2 → ZrH + H⁻ (X = H)", "note": "The doublet of ZrH lies too close to its quartet to be sure of its spin.", "ωB97M-V": 2.29, "PBE0-D3(BJ)": 2.28, "r²SCAN-D4": 2.19, "B2GP-PLYP-D3(BJ)": 2.48, "CCSD(T)": 2.35}, {"member": "e⁻ + ZrHF → ZrH + F⁻ (X = F)", "note": "The doublet of ZrH lies too close to its quartet to be sure of its spin.", "ωB97M-V": 3.46, "PBE0-D3(BJ)": 3.38, "r²SCAN-D4": 3.4, "B2GP-PLYP-D3(BJ)": 3.46, "CCSD(T)": 3.53}, {"member": "e⁻ + ZrHCl → ZrH + Cl⁻ (X = Cl)", "note": "The doublet of ZrH lies too close to its quartet to be sure of its spin.", "ωB97M-V": 1.68, "PBE0-D3(BJ)": 1.63, "r²SCAN-D4": 1.59, "B2GP-PLYP-D3(BJ)": 1.81, "CCSD(T)": 1.78}], "agreement": {"margin": 0.05, "all methods": {"on_each_member's_sign": {"agree": 4, "disagree": 0}, "on_each_pair's_order": {"agree": 6, "disagree": 0}}, "PBE0-D3(BJ) against ωB97M-V": {"on_each_member's_sign": {"agree": 4, "disagree": 0}, "on_each_pair's_order": {"agree": 6, "disagree": 0}, "mean_difference": -0.05, "mean_absolute_difference_as_percent_of_the_mean_size": 1.9, "mean_absolute_difference_in_changes_between_members_as_percent_of_their_mean_size": 3.7}, "r²SCAN-D4 against ωB97M-V": {"on_each_member's_sign": {"agree": 4, "disagree": 0}, "on_each_pair's_order": {"agree": 6, "disagree": 0}, "mean_difference": -0.108, "mean_absolute_difference_as_percent_of_the_mean_size": 4.1, "mean_absolute_difference_in_changes_between_members_as_percent_of_their_mean_size": 6.2}, "B2GP-PLYP-D3(BJ) against ωB97M-V": {"on_each_member's_sign": {"agree": 4, "disagree": 0}, "on_each_pair's_order": {"agree": 6, "disagree": 0}, "mean_difference": 0.122, "mean_absolute_difference_as_percent_of_the_mean_size": 4.7, "mean_absolute_difference_in_changes_between_members_as_percent_of_their_mean_size": 10.2}, "CCSD(T) against ωB97M-V": {"on_each_member's_sign": {"agree": 4, "disagree": 0}, "on_each_pair's_order": {"agree": 6, "disagree": 0}, "mean_difference": 0.105, "mean_absolute_difference_as_percent_of_the_mean_size": 4.0, "mean_absolute_difference_in_changes_between_members_as_percent_of_their_mean_size": 7.0}}}, {"quantity": "the threshold at 0 K of dissociative ionisation, in eV", "methods_and_checks": ["A threshold is the least energy that an electron has to bring for the parts at rest, with no barrier or resonance calculated, and a negative one means that the step gives out energy. Single points in PySCF, in a triple-zeta basis with diffuse functions (quadruple zeta for CCSD(T)), on ωB97X-D3(BJ) structures, with a shared spin–orbit shift and, unless the value is vertical, zero-point energy. A member may never have been made. Each ion has the lowest form that any start reached. Other isomers weren't searched for, and may lie lower. The check that follows covers only the members that are marked as within it. On 16 measured thresholds of dissociative ionisation (of halomethanes, three hydrides and three carbonyls), ωB97M-V is off by a mean of 0.25 eV (2.1%), which passes the limit of 3% that was set beforehand, as do its trends."], "members": [{"member": "e⁻ + ZrCpH → ZrH⁺ + Cp + 2 e⁻ (X = Cp)", "note": "ωB97M-V is 0.36 eV from CCSD(T) for this value, so the main value is unsure.", "ωB97M-V": 11.15, "PBE0-D3(BJ)": 11.28, "r²SCAN-D4": 11.26, "B2GP-PLYP-D3(BJ)": 11.46, "CCSD(T)": 11.51}, {"member": "e⁻ + ZrH2 → ZrH⁺ + H + 2 e⁻ (X = H)", "ωB97M-V": 9.47, "PBE0-D3(BJ)": 9.52, "r²SCAN-D4": 9.67, "B2GP-PLYP-D3(BJ)": 9.5, "CCSD(T)": 9.63}, {"member": "e⁻ + ZrHF → ZrH⁺ + F + 2 e⁻ (X = F)", "ωB97M-V": 13.22, "PBE0-D3(BJ)": 13.25, "r²SCAN-D4": 13.49, "B2GP-PLYP-D3(BJ)": 13.33, "CCSD(T)": 13.43}, {"member": "e⁻ + ZrHCl → ZrH⁺ + Cl + 2 e⁻ (X = Cl)", "ωB97M-V": 11.69, "PBE0-D3(BJ)": 11.81, "r²SCAN-D4": 11.97, "B2GP-PLYP-D3(BJ)": 11.82, "CCSD(T)": 11.86}], "agreement": {"margin": 0.05, "all methods": {"on_each_member's_sign": {"agree": 4, "disagree": 0}, "on_each_pair's_order": {"agree": 6, "disagree": 0}}, "PBE0-D3(BJ) against ωB97M-V": {"on_each_member's_sign": {"agree": 4, "disagree": 0}, "on_each_pair's_order": {"agree": 6, "disagree": 0}, "mean_difference": 0.0825, "mean_absolute_difference_as_percent_of_the_mean_size": 0.7, "mean_absolute_difference_in_changes_between_members_as_percent_of_their_mean_size": 3.1}, "r²SCAN-D4 against ωB97M-V": {"on_each_member's_sign": {"agree": 4, "disagree": 0}, "on_each_pair's_order": {"agree": 6, "disagree": 0}, "mean_difference": 0.215, "mean_absolute_difference_as_percent_of_the_mean_size": 1.9, "mean_absolute_difference_in_changes_between_members_as_percent_of_their_mean_size": 4.9}, "B2GP-PLYP-D3(BJ) against ωB97M-V": {"on_each_member's_sign": {"agree": 4, "disagree": 0}, "on_each_pair's_order": {"agree": 6, "disagree": 0}, "mean_difference": 0.145, "mean_absolute_difference_as_percent_of_the_mean_size": 1.3, "mean_absolute_difference_in_changes_between_members_as_percent_of_their_mean_size": 7.3}, "CCSD(T) against ωB97M-V": {"on_each_member's_sign": {"agree": 4, "disagree": 0}, "on_each_pair's_order": {"agree": 6, "disagree": 0}, "mean_difference": 0.225, "mean_absolute_difference_as_percent_of_the_mean_size": 2.0, "mean_absolute_difference_in_changes_between_members_as_percent_of_their_mean_size": 5.4}}}, {"quantity": "the threshold at 0 K of dissociative attachment, with the electron on what remains, in eV", "methods_and_checks": ["A threshold is the least energy that an electron has to bring for the parts at rest, with no barrier or resonance calculated, and a negative one means that the step gives out energy. Single points in PySCF, in a triple-zeta basis with diffuse functions (quadruple zeta for CCSD(T)), on ωB97X-D3(BJ) structures, with a shared spin–orbit shift and, unless the value is vertical, zero-point energy. A member may never have been made. Each ion has the lowest form that any start reached. Other isomers weren't searched for, and may lie lower. Thresholds of attachment aren't checked against measurements."], "members": [{"member": "e⁻ + ZrCpH → ZrH⁻ + Cp (X = Cp)", "note": "In the reference determinant of B2GP-PLYP-D3(BJ), ZrH⁻ is a mixture of spins (⟨S²⟩ is 2.27, against 2.00 for a pure triplet), which makes B2GP-PLYP-D3(BJ) less sure.", "ωB97M-V": 3.98, "PBE0-D3(BJ)": 4.01, "r²SCAN-D4": 3.85, "B2GP-PLYP-D3(BJ)": 4.26, "CCSD(T)": 4.01}, {"member": "e⁻ + ZrH2 → ZrH⁻ + H (X = H)", "note": "In the reference determinant of B2GP-PLYP-D3(BJ), ZrH⁻ is a mixture of spins (⟨S²⟩ is 2.27, against 2.00 for a pure triplet), which makes B2GP-PLYP-D3(BJ) less sure.", "ωB97M-V": 2.3, "PBE0-D3(BJ)": 2.25, "r²SCAN-D4": 2.26, "B2GP-PLYP-D3(BJ)": 2.3, "CCSD(T)": 2.13}, {"member": "e⁻ + ZrHF → ZrH⁻ + F (X = F)", "note": "In the reference determinant of B2GP-PLYP-D3(BJ), ZrH⁻ is a mixture of spins (⟨S²⟩ is 2.27, against 2.00 for a pure triplet), which makes B2GP-PLYP-D3(BJ) less sure.", "ωB97M-V": 6.04, "PBE0-D3(BJ)": 5.98, "r²SCAN-D4": 6.08, "B2GP-PLYP-D3(BJ)": 6.13, "CCSD(T)": 5.93}, {"member": "e⁻ + ZrHCl → ZrH⁻ + Cl (X = Cl)", "note": "In the reference determinant of B2GP-PLYP-D3(BJ), ZrH⁻ is a mixture of spins (⟨S²⟩ is 2.27, against 2.00 for a pure triplet), which makes B2GP-PLYP-D3(BJ) less sure.", "ωB97M-V": 4.51, "PBE0-D3(BJ)": 4.53, "r²SCAN-D4": 4.56, "B2GP-PLYP-D3(BJ)": 4.62, "CCSD(T)": 4.36}], "agreement": {"margin": 0.05, "all methods": {"on_each_member's_sign": {"agree": 4, "disagree": 0}, "on_each_pair's_order": {"agree": 6, "disagree": 0}}, "PBE0-D3(BJ) against ωB97M-V": {"on_each_member's_sign": {"agree": 4, "disagree": 0}, "on_each_pair's_order": {"agree": 6, "disagree": 0}, "mean_difference": -0.015, "mean_absolute_difference_as_percent_of_the_mean_size": 1.0, "mean_absolute_difference_in_changes_between_members_as_percent_of_their_mean_size": 2.9}, "r²SCAN-D4 against ωB97M-V": {"on_each_member's_sign": {"agree": 4, "disagree": 0}, "on_each_pair's_order": {"agree": 6, "disagree": 0}, "mean_difference": -0.02, "mean_absolute_difference_as_percent_of_the_mean_size": 1.5, "mean_absolute_difference_in_changes_between_members_as_percent_of_their_mean_size": 5.3}, "B2GP-PLYP-D3(BJ) against ωB97M-V": {"on_each_member's_sign": {"agree": 4, "disagree": 0}, "on_each_pair's_order": {"agree": 6, "disagree": 0}, "mean_difference": 0.12, "mean_absolute_difference_as_percent_of_the_mean_size": 2.9, "mean_absolute_difference_in_changes_between_members_as_percent_of_their_mean_size": 7.3}, "CCSD(T) against ωB97M-V": {"on_each_member's_sign": {"agree": 4, "disagree": 0}, "on_each_pair's_order": {"agree": 6, "disagree": 0}, "mean_difference": -0.1, "mean_absolute_difference_as_percent_of_the_mean_size": 2.7, "mean_absolute_difference_in_changes_between_members_as_percent_of_their_mean_size": 5.4}}}]}